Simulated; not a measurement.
{"formula": "Cs3KZn2Cl8", "space_group": "P-3m1", "property": "Bader charges", "method": {"name": "r²SCAN+rVV10, with Bader's analysis of the density", "program": "our DFT code", "known_error": "In our tests on over 100 crystals, our DFT code's and VASP's mean charges of an element differed by 0.01 e in the median, and by about 0.3 e at most, in perchlorates, where our DFT code's match a calculation with all the electrons."}, "notes": ["A Bader charge is not an oxidation state: in a salt it's usually smaller, and in an alloy it also counts how the atoms share the space.", "Our own script averages the atoms' charges, and gives any maximum of the density on a bond between two like atoms of a non-metal or metalloid to those atoms.", "The remaining notes are on the crystal's structure and ground state.", "The gap of a halide in r²SCAN+rVV10 is typically 25 to 35% too narrow, by our tests."], "structure": {"cell": {"a": 7.4, "c": 9.597}, "sites": [["Cs", "1a", 0, 0, 0], ["Cs", "2d", "1/3", "2/3", 0.3731], ["K", "1b", 0, 0, 0.5], ["Zn", "2d", "1/3", "2/3", 0.8012], ["Cl", "2d", "1/3", "2/3", 0.0301], ["Cl", "6i", 0.1725, 0.8275, 0.7004]], "relaxed_in": "r²SCAN+rVV10", "starting_structure": "a calculated one from the Alexandria database"}, "values": {"mean_charges_e": {"Cs": 0.89, "K": 0.84, "Zn": 1.17, "Cl": -0.73}, "mean_basin_volumes_Å3": {"Cs": 40.5, "K": 18.8, "Zn": 12.5, "Cl": 36.2}}, "ground_state": {"method": "r²SCAN+rVV10", "program": "our DFT code", "energy_above_hull_meV_per_atom": 33, "magnetic_order": "none"}, "run_times": {"this_property": ["Our DFT code, r²SCAN+rVV10 single point with Bader charges (14 atoms, 100 k-points): 27 s on 4 vCPUs (Intel Xeon)."]}}